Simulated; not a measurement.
{"formula": "NbRuRhAu", "space_group": "Pmmm", "property": "relaxed structure and formation energy", "method": {"name": "r²SCAN", "program": "our DFT code", "known_error": "On alloys and other crystals with few anions or none in our tests, it missed measured formation enthalpies by 0.05 eV per atom and volumes by 1.5% on average. Its competing phases and elements may have used any of our builds. Put on one zero, their energies agreed within 0.13 meV per atom in nine of ten, but about one magnetic run in fifty ended in another state."}, "notes": ["A learned potential took the relaxation's first steps, and DFT finished it. No distortion of lower symmetry was looked for, except any that an order of spins or orbitals brings, so the crystal may be unstable against one.", "The values with spin–orbit coupling rest on a further run, with no atom moved and the spins started along c. All the others leave it out. In our tests on six compounds, our DFT code and VASP differed by 0.01 eV per atom on average in the coupling's effect on the formation energy.", "The hull is built from a list of measured and predicted phases of these elements, in the same method. Most of those were relaxed by a learned potential and then loosely by DFT, which in a few left the potential's cell as it was.", "In our tests the cohesive energies of 22 transition metals missed by 0.4 eV per atom on average, and a compound carries its elements' errors in proportion.", "The states at the Fermi level are averaged over about 0.1 eV.", "The formation energy is relative to bcc Nb, hcp Ru, fcc Rh and fcc Au.", "Our list of phases has no other structure of this formula, so none was compared."], "caution": "Some of these results are doubtful; see the notes after them.", "values": {"formation_energy_eV_per_atom": -0.252, "energy_above_hull_meV_per_atom": 67, "cohesive_energy_eV_per_atom": 5.65, "band_gap_eV": 0.0, "states_at_fermi_level_per_eV_per_atom": 0.71, "unenhanced_sommerfeld_coefficient_mJ_per_K2_per_mol_of_atoms": 1.67, "density_g_per_cm3": 13.45, "volume_Å3_per_atom": 15.24, "magnetic_order": "ferromagnetic", "kind_of_order_is_decided_in_this_method": true, "net_moment_μB_per_formula_unit": 0.34, "formation_energy_with_spin_orbit_eV_per_atom": -0.277, "band_gap_with_spin_orbit_eV": 0.0, "states_at_fermi_level_with_spin_orbit_per_eV_per_atom": 0.75, "dimensions_of_bonding": 3, "is_polar": false, "nearest_neighbours_Å": {"Nb–Ru": 2.74, "Rh–Au": 2.74}, "neighbours": {"Nb": "4 Ru at 2.74 Å, 4 Rh at 2.77 Å and 4 Au at 2.86 Å [cuboctahedron]", "Ru": "4 Nb at 2.74 Å, 4 Au at 2.77 Å and 4 Rh at 2.86 Å [cuboctahedron]", "Rh": "4 Au at 2.74 Å, 4 Nb at 2.77 Å and 4 Ru at 2.86 Å [cuboctahedron]", "Au": "4 Rh at 2.74 Å, 4 Ru at 2.77 Å and 4 Nb at 2.86 Å [cuboctahedron]"}, "shortest_distances_of_other_pairs_Å": {"Nb–Nb": 3.74, "Ru–Ru": 3.74, "Rh–Rh": 3.74, "Au–Au": 3.74}, "lowest_mixture_of_other_formulas": [{"formula": "Nb3Ru5", "space_group": "Pbam", "share_of_atoms": 0.4, "formation_energy_eV_per_atom": -0.292, "structure_is_from": "our own calculations"}, {"formula": "NbRh3", "space_group": "P6_3/mmc", "share_of_atoms": 0.333, "formation_energy_eV_per_atom": -0.582, "structure_is_from": "the Materials Project"}, {"formula": "Au", "share_of_atoms": 0.217}, {"formula": "NbAu2", "space_group": "P6/mmm", "share_of_atoms": 0.05, "formation_energy_eV_per_atom": -0.168, "structure_is_from": "the Materials Project"}], "energy_above_that_mixture_meV_per_atom": 67}, "structure": {"cell": {"a": 3.74, "b": 3.992, "c": 4.083}, "sites": [["Nb", "1a", 0, 0, 0], ["Ru", "1f", 0.5, 0.5, 0], ["Rh", "1d", 0.5, 0, 0.5], ["Au", "1g", 0, 0.5, 0.5]], "relaxed_in": "r²SCAN", "before_relaxation": {"source": "a calculated one from the Alexandria database", "space_group": "Pmmm", "cell": {"a": 3.781, "b": 4.035, "c": 4.109}, "sites": [["Nb", "1a", 0, 0, 0], ["Ru", "1f", 0.5, 0.5, 0], ["Rh", "1d", 0.5, 0, 0.5], ["Au", "1g", 0, 0.5, 0.5]]}}, "notes_on_the_results": {"notes": ["DFT often gives a metal weak moments that the real one lacks, so this one's may not be real.", "Spin–orbit coupling takes its largest spin moment from 0.23 to 0.16 μB."]}, "run_times": {"relaxation_and_ground_state": ["The learned potential PET-MAD, first guess at the structure, which DFT may not use (4 atoms): 9 s on 4 vCPUs (AMD EPYC).", "Our DFT code, r²SCAN single point, 16 runs: from 8 s (4 atoms, 504 k-points, light settings) to 1.7 min (8 atoms, 250 k-points, spin-polarised, light settings) on 4 vCPUs (Intel Xeon), summing to 10 min.", "Our DFT code, r²SCAN single point (16 atoms, 126 k-points, spin-polarised, light settings): 37 s on 16 vCPUs (Intel Xeon).", "Our DFT code, r²SCAN relaxation, 2 runs (4 atoms, spin-polarised, 4 steps): 13 s (640 k-points) and 39 s (3,432 k-points) on 16 vCPUs (Intel Xeon).", "Our DFT code, r²SCAN single point with band energies (4 atoms, 3,432 k-points, bands at 560 k-points, spin-polarised): 28 s on 16 vCPUs (Intel Xeon).", "Our DFT code, r²SCAN single point with density of states (4 atoms, 2,304 k-points, spin-polarised): 27 s on 16 vCPUs (Intel Xeon).", "Our DFT code, r²SCAN+SOC single point with density of states (4 atoms, 2,304 k-points): 62 s on 16 vCPUs (Intel Xeon).", "Together these used 97 vCPU-minutes."]}}